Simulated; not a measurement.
{"formula": "KCoRhCl6", "space_group": "C2", "property": "a calculation that gave no result", "of": {"calculation": "magnetocrystalline anisotropy", "settings": {"functional": "r2SCAN", "self-consistent": false}}, "method": {"name": "magnetocrystalline anisotropy, for the crystal as relaxed in r²SCAN+U+rVV10 (U = 2.3 eV on Co)", "program": "dft"}, "notes": ["The remaining notes are on the crystal's structure and ground state.", "The crystal's structure is within 0.1 Å of space group P312.", "In our tests on five chlorides and bromides, the gap in r²SCAN with a U was up to 1.5 eV too narrow.", "r²SCAN+U+rVV10 can choose the wrong magnetic order, or give one to a crystal that really has none.", "With a U, an order of the d orbitals can distort a crystal far more than it really does."], "caution": "The crystal's structure or ground state is in some doubt; see the notes after the results.", "structure": {"cell": {"a": 6.164, "b": 10.738, "c": 6.897, "beta": 90.07}, "sites": [["K", "2a", 0, 0, 0], ["Co", "2b", 0, 0.667, 0.5], ["Rh", "2b", 0, 0.334, 0.5], ["Cl", "4c", 0.1338, 0.4946, 0.6971], ["Cl", "4c", 0.1714, 0.1844, 0.6962], ["Cl", "4c", 0.1885, 0.8225, 0.6946]], "relaxed_in": "r²SCAN+U+rVV10 (U = 2.3 eV on Co)", "starting_structure": "a calculated one from the Alexandria database"}, "ground_state": {"method": "r²SCAN+U+rVV10", "program": "dft", "energy_above_hull_meV_per_atom": 25, "magnetic_order": "ferromagnetic", "kind_of_order_is_decided_in_this_method": false}, "notes_on_the_results": {"notes": ["The anisotropy is not settled, since second variation couldn't be solved, and self-consistent runs alone aren't made for an order of so low a symmetry. The finest k-mesh has 81 points, with a smearing of 0.05 eV.", "The remaining notes are on the crystal's structure and ground state.", "The crystal's relaxation began in space group P312 with 9 atoms in the primitive cell, and didn't keep that symmetry.", "The magnetic order is undecided, since the lowest states are too close to rank with confidence."]}, "run_times": {"this_calculation": ["r²SCAN single point with force-theorem magnetic anisotropy, stopped by an error (9 atoms, 45 k-points, spin-polarised): 80 s on 16 vCPUs (Intel Xeon).", "r²SCAN single point, 2 runs (9 atoms, spin-polarised): 3.9 min (81 k-points) and 5.2 min (45 k-points) on 4 vCPUs (Intel Xeon).", "pymatgen, Ewald sums of magnetic dipoles: 1 s on 4 vCPUs (Intel Xeon).", "Together these used 58 vCPU-minutes."]}}